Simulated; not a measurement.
{"formula": "Ga5O7(OH)", "space_group": "P6_3mc", "property": "spin–orbit splittings at the band edges", "method": {"name": "r²SCAN with spin–orbit coupling", "program": "dft", "known_error": "In our tests on 11 semiconductors with no atom heavier than tellurium, r²SCAN's split-off energies were typically 5% under the measured ones (in Carrier and Wei, arXiv:cond-mat/0403409), while its gaps are usually too narrow, and its spin splittings have had only one test against measurement (Sakano et al., arXiv:1205.3005)."}, "notes": ["The bands, and so the gap, were made self-consistent with spin–orbit coupling, with no atom moved.", "The remaining notes are on the crystal's structure and ground state.", "The gap in r²SCAN is typically 20 to 30% too narrow, by our tests."], "structure": {"cell": {"a": 5.824, "c": 9.063}, "sites": [["Ga", "2b", "1/3", "2/3", 0], ["Ga", "2b", "1/3", "2/3", 0.3829], ["Ga", "6c", 0.1661, 0.8339, 0.6795], ["O", "2a", 0, 0, 0.0579], ["O", "2b", "1/3", "2/3", 0.7912], ["O", "6c", 0.165, 0.835, 0.2826], ["O", "6c", 0.4849, 0.5151, 0.5433], ["H", "2a", 0, 0, 0.4502]], "relaxed_in": "r²SCAN", "starting_structure": "a calculated one from the Materials Cloud three-dimensional crystals database, as copied in the data set Massive Atomic Diversity"}, "values": {"r²SCAN_gap_without_the_coupling_eV": 3.21, "r²SCAN_gap_with_the_coupling_eV": 3.2, "valence_top_at": "Γ", "conduction_bottom_at": "Γ", "valence_spin_splitting_meV": 0, "valence_spin_splitting_coefficient_α_eV_Å": "under 0.05", "conduction_spin_splitting_meV": 0, "conduction_spin_splitting_coefficient_α_eV_Å": "under 0.05"}, "ground_state": {"method": "r²SCAN", "program": "dft", "energy_above_hull_meV_per_atom": 10, "magnetic_order": "none"}, "notes_on_the_results": {"notes": ["Without the coupling, neither edge is a threefold level that lies clear of the other bands, so no split-off energy is given.", "Spins at the valence edge: the band's two branches lie within 1 meV of each other. Near Γ they have no splitting that is linear in k, or one with a coefficient under 0.05 eV Å.", "Spins at the conduction edge: the band's two branches lie within 1 meV of each other. Near Γ they have no splitting that is linear in k, or one with a coefficient under 0.05 eV Å."]}, "run_times": {"this_property": ["r²SCAN+SOC single point with band energies (28 atoms, 48 k-points, with a search for the band edges over many further k-points): 43 s on 16 vCPUs (AMD EPYC)."]}}